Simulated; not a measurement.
{"formula": "BiTeS", "space_group": "C2/m", "property": "surface energy and work function", "of": {"face": "(2 0 -1)", "termination": "S, with Te at 0.19 Å beneath it as cut"}, "method": {"name": "r²SCAN+rVV10 on a slab", "program": "dft", "known_error": "In our r²SCAN tests, work functions were 0.2 eV too low on average and up to 0.7 (37 faces of 16 crystals), and five elements' mean surface energies within 21% of measurement; compounds' are untested."}, "notes": ["The surface stress is rough: in our test on one face of a metal, it went from 0.8 to 1.9 N/m with the mesh and the thickness.", "The cut breaks 2.9 Te–Te (2.78 Å) bonds per nm², for the two new faces together.", "The slab is bare and stoichiometric. A learned potential (PET-OMat) chose its cut and starting positions, from which r²SCAN+rVV10 relaxed it, with its middle held. A reconstruction may have been missed, and no other thickness was tried.", "The values leave out spin–orbit coupling."], "caution": "Some of these results are doubtful; see the notes after them.", "structure": {"cell": {"a": 15.265, "b": 4.265, "c": 5.859, "beta": 107.04}, "sites": [["Bi", "4i", 0.1609, 0, 0.2548], ["Te", "4i", 0.4887, 0, 0.7268], ["S", "4i", 0.214, 0, 0.7155]], "relaxed_in": "r²SCAN+rVV10", "starting_structure": "a calculated one from the Alexandria database", "slab": {"atoms": 18, "thickness_A": 15.7, "surface_cell": {"a": 4.26, "b": 8.42, "gamma": 75.3}}}, "values": {"surface_energy_J_per_m2": 0.27, "work_function_eV": null, "tensile_surface_stress_averaged_over_directions_N_per_m": 0.0, "outer_atoms_move_out_from_slab_middle_A": {"S": 0.12}}, "ground_state": {"method": "r²SCAN+rVV10", "program": "dft", "energy_above_hull_meV_per_atom": 53, "magnetic_order": "none"}, "notes_on_the_results": {"notes": ["The crystal has next to no gap, but the slab has one of 0.37 eV, and its Fermi level is taken at the middle of that. So its levels are unreliable, and aren't given as values.", "The atoms of so soft a crystal can stay where the learned potential left them, with forces under the limit, so the outer atoms' moves are unsure.", "The remaining notes are on the crystal's structure and ground state.", "The ground state's bands, in r²SCAN+rVV10, touch or overlap only slightly, and that functional can close a real gap.", "Spin–orbit coupling takes the ground state's density of states at the Fermi level from 0.05 to 0.07 per eV per atom."]}, "run_times": {"this_property": ["The learned potential PET-OMat, first guess at the structure, which DFT may not use (6 atoms): 10 s on 4 vCPUs (AMD EPYC).", "The learned potential PET-OMat, screening and relaxations of candidate slabs, 3 runs (at most 112 atoms): from 29 s (1 face) to 3.0 min (14 faces) on 16 vCPUs (AMD EPYC), summing to 4.7 min.", "r²SCAN+rVV10 relaxation in a fixed cell, 3 runs (cell with vacuum): from 34 s (18 atoms, 45 k-points, 6 steps) to 55 s (30 atoms, 27 k-points, 7 steps) on 16 vCPUs (AMD EPYC), summing to 2.3 min.", "r²SCAN+rVV10 single point, 6 runs: from 21 s (6 atoms, 1,183 k-points) to 55 s (30 atoms, 52 k-points, cell with vacuum) on 16 vCPUs (AMD EPYC), summing to 3.0 min.", "r²SCAN+rVV10 single point with band energies, 2 runs (18 atoms, 91 k-points, bands at 32 k-points, cell with vacuum): 44 to 48 s each on 16 vCPUs (AMD EPYC).", "Together these used 3.1 vCPU-hours.", "These runs were for 3 cuts of its faces together."]}}